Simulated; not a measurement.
{"material": "NiCuSb2", "structure_type": "space group P-3m1", "space_group": "P-3m1 (164)", "method": "Plane-wave PAW DFT, on a perfect, fully ordered crystal. r²SCAN, PBEsol and RPBE each relaxed it at 0 K within its space group, and searched its primitive cell for a lower electronic or magnetic state. Each keeps its own lattice. The main method is r²SCAN, whose lattice and moments any further method takes, with no such search. Spin–orbit coupling is left out unless it's named. The linearised Boltzmann equation was solved with harmonic phonons and their couplings from density-functional perturbation theory. It leaves out thermal expansion, anharmonicity, defects, and scattering by other electrons or by spins. A mean resistivity is that of the mean conductivity. A mean free path is the Fermi surface's ρλ over the resistivity, unless it's weighted by the current.", "lab_check": "This method missed its lab check. At room temperature the main method differed from the measured phonon-limited resistivities of 10 compounds by a factor of 1.6 on average (7 too low). Studies of one compound can differ by 70%. It differed from 16 less certain values, most of which include defects' resistance, by a factor of 1.9 on average (15 too low).", "conventional_cell_by_method": {"r²SCAN": {"a_A": 4.063, "c_A": 5.1103}, "PBEsol": {"a_A": 4.0439, "c_A": 5.0487}, "RPBE": {"a_A": 4.1433, "c_A": 5.2064}}, "primitive_cell_in_r²SCAN": {"vectors_A": [[4.063, 0.0, 0.0], [-2.0315, 3.5186, 0.0], [0.0, 0.0, 5.1103]], "fractional_sites": [["Ni", 0.0, 0.0, 0.0], ["Cu", 0.0, 0.0, 0.5], ["Sb", 0.3333, 0.6667, 0.2255], ["Sb", 0.6667, 0.3333, 0.7745]]}, "by_method": {"r²SCAN": {"resistivity_uohm_cm": {"295 K": {"along a": 7.91, "along c": 13.6, "mean": 9.19}, "373 K": {"along a": 10.1, "along c": 17.4, "mean": 11.8}, "673 K": {"along a": 18.6, "along c": 31.8, "mean": 21.6}}, "at_295_K": {"mean_free_path_nm": {"along a": 13.0, "along c": 11.5}, "current_weighted_mean_free_path_nm": {"along a": 14.0, "along c": 12.9}}, "on_the_0_K_Fermi_surface": {"electron_phonon_coupling": 0.311, "transport_coupling": {"along a": 0.32, "along c": 0.329}, "log_mean_phonon_meV": 12.6, "squared_plasma_energy_eV2": {"along a": 44.8, "along c": 26.9}}}, "PBEsol": {"resistivity_uohm_cm": {"295 K": {"along a": 7.38, "along c": 12.4, "mean": 8.54}, "373 K": {"along a": 9.46, "along c": 15.9, "mean": 10.9}, "673 K": {"along a": 17.5, "along c": 29.4, "mean": 20.3}}, "at_295_K": {"mean_free_path_nm": {"along a": 13.3, "along c": 11.7}, "current_weighted_mean_free_path_nm": {"along a": 14.1, "along c": 13.0}}, "on_the_0_K_Fermi_surface": {"electron_phonon_coupling": 0.3, "transport_coupling": {"along a": 0.305, "along c": 0.314}, "log_mean_phonon_meV": 12.7, "squared_plasma_energy_eV2": {"along a": 46.0, "along c": 28.2}}}, "RPBE": {"resistivity_uohm_cm": {"295 K": {"along a": 9.23, "along c": 16.8, "mean": 10.9}, "373 K": {"along a": 11.8, "along c": 21.5, "mean": 13.9}, "673 K": {"along a": 21.8, "along c": 39.6, "mean": 25.6}}, "at_295_K": {"mean_free_path_nm": {"along a": 11.3, "along c": 9.88}, "current_weighted_mean_free_path_nm": {"along a": 12.0, "along c": 11.1}}, "on_the_0_K_Fermi_surface": {"electron_phonon_coupling": 0.334, "transport_coupling": {"along a": 0.337, "along c": 0.346}, "log_mean_phonon_meV": 11.5, "squared_plasma_energy_eV2": {"along a": 40.7, "along c": 23.2}}}, "r²SCAN with spin–orbit coupling": {"resistivity_uohm_cm": {"295 K": {"along a": 8.03, "along c": 13.9, "mean": 9.35}, "373 K": {"along a": 10.3, "along c": 17.8, "mean": 12.0}, "673 K": {"along a": 19.0, "along c": 32.9, "mean": 22.1}}, "at_295_K": {"mean_free_path_nm": {"along a": 13.1, "along c": 11.5}, "current_weighted_mean_free_path_nm": {"along a": 14.0, "along c": 12.9}}, "on_the_0_K_Fermi_surface": {"electron_phonon_coupling": 0.299, "transport_coupling": {"along a": 0.309, "along c": 0.321}, "log_mean_phonon_meV": 12.8, "squared_plasma_energy_eV2": {"along a": 43.1, "along c": 25.7}}}}, "mean_resistivity_at_295_K": {"range_across_methods_as_percent_of_their_mean": 24.0, "over_copper's_in_the_same_functional": {"r²SCAN": 5.54, "PBEsol": 5.26, "RPBE": 5.82, "r²SCAN with spin–orbit coupling": 5.64}}, "convergence_in_r²SCAN_at_295_K": {"meshes": {"electrons": [16, 16, 12], "phonons": [4, 4, 3], "scattering": [16, 16, 12]}, "compared_with": "only a scattering mesh of half the divisions", "largest_change_of_the_resistivity_along_an_axis_percent": 0.2}, "run_times": ["r²SCAN relaxation of the crystal, with a search for lower electronic states, in the DFT code (4 atoms): 80 s on 32 vCPUs (AMD EPYC 9755).", "PBEsol relaxation of the crystal, with a search for lower electronic states, in the DFT code (4 atoms): 56 s on 32 vCPUs (AMD EPYC 9755).", "RPBE relaxation of the crystal, with a search for lower electronic states, in the DFT code (4 atoms): 57 s on 32 vCPUs (Intel Xeon).", "r²SCAN phonons and phonon-limited resistivity, in the DFT code, 2 runs (4 atoms): 64 to 91 s each on one H100.", "PBEsol phonons and phonon-limited resistivity, in the DFT code, 2 runs (4 atoms): 50 to 78 s each on one H100.", "RPBE phonons and phonon-limited resistivity, in the DFT code, 2 runs (4 atoms): 59 to 74 s each on one H100.", "r²SCAN with spin–orbit coupling phonons and phonon-limited resistivity, in the DFT code, 2 runs (4 atoms): 195 to 215 s each on one H100."]}